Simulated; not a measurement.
{"formula": "MgMnWO6", "space_group": "P4_2nm", "property": "magnetic ordering temperature, exchange couplings and magnons", "method": {"name": "r²SCAN+U (U = 1.7 eV on Mn and 3 eV on W) fit to collinear orders' energies, with a classical Monte Carlo", "program": "The DFT code and UppASD 6.0.2", "known_error": "On oxides and fluorides with a U it was mostly too low, and came within a quarter of the measured ordering temperature for 7 of 9 in our first test but only 1 of 11 in a second, where it gave 0.1 to 2 times the measured one, and it was far too high for a ferromagnetic iodide."}, "notes": ["The couplings are from the energies of collinear orders, with the relaxed crystal held. 14 runs were made, in cells of up to 36 atoms. The k-meshes have 24 to 75 points.", "The magnons are from linear spin-wave theory without anisotropy.", "The Curie–Weiss temperature is much rougher than an ordering temperature, and can have the wrong sign where couplings compete.", "A coupling's neighbours are the number of such pairs that an atom of its first site has, on average.", "With the same couplings, quantum spins S would have mean-field and Curie–Weiss temperatures (S + 1)/S times as large as these classical ones.", "With a U the couplings and magnons may still be too strong. Classical spins order too low, which can hide that in the temperature.", "The values leave out spin–orbit coupling.", "The remaining notes are on the crystal's structure and ground state.", "In our tests on oxides, the gap in r²SCAN with a U missed measured ones by 0.5 eV on average, and was about as often too wide as too narrow.", "r²SCAN+U can choose the wrong magnetic order, or give one to a crystal that really has none."], "structure": {"cell": {"a": 4.582, "c": 8.852}, "sites": [["Mg", "2a", 0, 0, 0], ["Mn", "2a", 0, 0, 0.3293], ["W", "2a", 0, 0, 0.667], ["O", "4c", 0.1848, 0.1848, 0.4954], ["O", "4c", 0.2024, 0.2024, 0.1739], ["O", "4c", 0.2072, 0.2072, 0.8169]], "relaxed_in": "r²SCAN+U (U = 1.7 eV on Mn and 3 eV on W)", "starting_structure": "a calculated one from the Alexandria database"}, "values": {"neel_temperature_K": 30, "mean_field_temperature_K": 39, "curie_weiss_temperature_K": -1.3, "model_keeps_the_order": true, "magnon_bandwidth_meV": 9.3, "fastest_magnon_speed_km_per_s": 2.1, "mean_spins_with_what_they_induce_μB": {"Mn": 3.0}, "chief_couplings": [{"pair": "Mn–Mn", "distance_Å": 4.58, "neighbours": 4, "spins": "opposed", "J_meV": -1.57}, {"pair": "Mn–Mn", "distance_Å": 5.48, "neighbours": 4, "spins": "parallel", "J_meV": 1.31}, {"pair": "Mn–Mn", "distance_Å": 5.48, "neighbours": 4, "spins": "opposed", "J_meV": 0.26}, {"pair": "Mn–Mn", "distance_Å": 6.48, "neighbours": 2, "spins": "parallel", "J_meV": -0.15}]}, "ground_state": {"method": "r²SCAN+U", "program": "dft", "energy_above_hull_meV_per_atom": 61, "magnetic_order": "antiferromagnetic"}, "notes_on_the_results": {"notes": ["They are fitted to E = −Σ J e·e over pairs of unit vectors, so a positive J favours parallel spins. There are 5 couplings, out to 8.9 Å, which take in those of longer bonds. Of the couplings, 1 is too small to tell from none, and taken as none. The fit has no separate term for 3 bonds within that reach, the shortest at 6.48 Å, so their couplings are either missing or taken in by others. The fit misses the energies by 0.02 meV per spin, where those energies span 12 meV per spin.", "All of one atom's couplings add up to: Mn +10.2 meV. In such a sum each counts as positive where it favours this order. In the model, parallel spins lie 5.3 meV per spin above this order, with the structure held.", "In the model this order is stable against every small turn, so no spiral, canting or other order lies lower."]}, "run_times": {"this_property": ["r²SCAN+U single point, 9 runs (spin-polarised): from 19 s (18 atoms, 75 k-points) to 41 s (36 atoms, 32 k-points) on 4 vCPUs (AMD EPYC), summing to 4.7 min.", "r²SCAN+U single point, 5 runs (36 atoms, spin-polarised): from 15 s (24 k-points) to 21 s (32 k-points) on 16 vCPUs (AMD EPYC), summing to 87 s.", "UppASD, classical Heisenberg Monte Carlo temperature scan with the model's ground state and spin waves (4 spins and 28 couplings per cell, supercells of some thousands of spins): 18 s on 16 vCPUs (AMD EPYC).", "Together these used 47 vCPU-minutes."]}}